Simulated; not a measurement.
{"formula": "LaTaON2", "space_group": "Fmmm", "property": "dielectric response", "method": {"name": "r²SCAN perturbation theory, at 0 K", "program": "dft", "known_error": "In our tests against measurements, in r²SCAN, electronic permittivities over 5, in transition metals' compounds, were typically 16% too high (12 crystals)."}, "notes": ["In our tests on crystals that have gaps under 1.5 eV and no Pb or Bi, the electronic permittivity was up to 40% off.", "The indices and the reflectance, at normal incidence, hold well below the gap and above the vibrations, and the polarisability is by Clausius and Mossotti's relation. A single permittivity is a mean over directions, and the single index and the reflectance follow from the mean electronic permittivity. The principal indices are listed lowest first, and the birefringence is their spread.", "Tensors have x along a and y in the plane of a and b, and a Born tensor is that of the atom at its site's listed position, with a row for each direction of the field. An element's sites are numbered in the structure's order.", "The listed frequencies are harmonic, at Γ and transverse, with each degenerate set given once, and a negative one is imaginary. Stability away from Γ wasn't calculated.", "The values leave out spin–orbit coupling."], "caution": "Some of these results are doubtful; see the notes after them.", "structure": {"cell": {"a": 7.911, "b": 8.031, "c": 8.268}, "sites": [["La", "8i", 0, 0, 0.2459], ["Ta", "8e", 0.25, 0.25, 0], ["O", "8h", 0, 0.3103, 0], ["N", "8f", 0.25, 0.25, 0.25], ["N", "8g", 0.1901, 0, 0]], "relaxed_in": "r²SCAN", "starting_structure": "a calculated one from the Materials Project"}, "values": {"static_permittivity": null, "electronic_permittivity": 10.1, "ionic_permittivity": null, "refractive_index": 3.17, "principal_refractive_indices": [2.727, 3.37, 3.378], "birefringence": 0.651, "reflectance_below_the_gap": 0.271, "electronic_polarisability_Å3_per_formula_unit": 11.8, "static_permittivity_tensor": null, "electronic_permittivity_tensor": [[7.44, 0, 0], [0, 11.4, 0], [0, 0, 11.4]], "born_charges_e": [{"site": "La", "mean": 4.21, "tensor": [[4.56, 0, 0], [0, 3.75, 0], [0, 0, 4.33]]}, {"site": "Ta", "mean": 9.28, "tensor": [[6.53, 0, 0], [1.35, 10.77, 0], [0, 0, 10.54]]}, {"site": "O", "mean": -3.58, "tensor": [[-5.27, 0, 0], [0, -2.49, 0], [0, 0, -2.97]]}, {"site": "N1", "mean": -4.89, "tensor": [[-2.93, 0, 0], [0, -3.89, 0], [0, 0, -7.84]]}, {"site": "N2", "mean": -5.03, "tensor": [[-2.89, 0, 0], [0, -8.14, 0], [0, 0, -4.06]]}], "infrared_active_frequencies_cm-1": [-205, -128, -60, 132, 139, 168, 231, 231, 256, 280, 340, 558, 574, 595], "permittivity_that_each_adds": null, "other_optical_frequencies_cm-1": [-51, 86, 141, 146, 147, 229, 312, 446, 478, 507, 588, 612, 910], "highest_polar_longitudinal_frequency_cm-1": 748}, "ground_state": {"method": "r²SCAN", "program": "dft", "energy_above_hull_meV_per_atom": 50, "magnetic_order": "none"}, "notes_on_the_results": {"notes": ["The least direct gap is only 1.09 eV in r²SCAN, whose gaps are usually too narrow, so the electronic permittivity and the figures that follow from it may be too large. In our tests r²SCAN's ε∞ was 7% above measurement in GaAs, but 29% in Cu₂O, whose band edge has d states.", "The static permittivity is too unsure to count as a result. A vibration at Γ is imaginary, at 205i cm⁻¹, so in r²SCAN the crystal would distort, unless zero-point motion or heat holds it. The ions' response holds only at a minimum. Moving the atoms along the vibration at 205i cm⁻¹ would lower the space group to Fmm2. From the electrons and the real vibrations alone, the static permittivity would be 26.8 along a, 22.8 along b and 44.6 along c, with a mean of 31.4.", "The lowest optical vibration's kinetic energy is 66% N, 23% Ta and 11% O, and the highest one's 83% N and 17% O.", "By site, the lowest vibration's kinetic energy is 39% N1, 28% N2, 23% Ta and 11% O.", "The structure's symmetry forbids piezoelectricity.", "The remaining notes are on the crystal's structure and ground state.", "The crystal's relaxation began in space group C2/m with 10 atoms in the primitive cell, and ended within 0.03 Å of the higher symmetry of space group Fmmm.", "The crystal lies 50 meV per atom above another structure of this formula, one from OQMD in space group P1.", "At its size, the gap in r²SCAN is typically 20 to 40% too narrow, by our tests, and can be under half the real one."]}, "run_times": {"this_property": ["r²SCAN DFPT Γ-point phonons, permittivity and Born charges with their ground state (10 atoms, 192 k-points, 9×9×9 k-mesh for the density and further k-points of its own for the field's response): 93 s on 16 vCPUs (AMD EPYC)."]}}